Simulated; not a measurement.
{"subject": "InGaZnO₄ with Lu on 11.1% of the In sites (1.4×10²¹ cm⁻³)", "series": ["Dopants on 11.1% of the In sites of InGaZnO₄ (1.4×10²¹ cm⁻³)", "Lu on In in InGaZnO₄"], "host": {"name": "InGaZnO₄", "space_group": "R3m", "conventional_vectors_ang": {"a": [-1.655, 2.867, 0.0], "b": [3.311, 0.0, 0.0], "c": [0.0, 0.0, -25.765]}, "about": "Its lattice was relaxed beforehand in our DFT code, with r²SCAN. It's a crystal with its Ga and Zn in separate layers. Real IGZO has those mixed, and in transistors is mostly amorphous.", "conduction_edge_at": "Γ", "valence_edge_at": "0.33 of the way from Γ to Z"}, "cell": {"about": "One neutral dopant in a periodic cell with the undoped lattice, so the dopants form an ordered array, all of them substitutional, with no pairs, clusters or compensating defects. It doesn't show whether so much can be dissolved, or how much of it would be active in a real sample. In particular, one neutral dopant can't form a negative DX centre by taking another's electron.", "formula": "Zn9In8Ga9O36Lu", "nearest_dopants_apart_ang": 9.9, "vectors_ang": [[-4.966, 8.601, 0.0], [9.932, 0.0, 0.0], [4.966, -0.956, -8.588]]}, "structure": {"method": "r²SCAN in VASP 6.6.1 (our patched build), on a k-mesh of 3×3×3, through Γ, with our own optimiser. PBEsol first relaxed 6 starts with no symmetry in a cell of 63 atoms: the dopant on its site, with its neighbours moved out or in, with a bond broken in either of two ways, and shaken. r²SCAN then relaxed the lowest few there, each with the symmetry that it nearly had, and the best once more with no symmetry and a bond stretched. A form with less symmetry is taken only if it's lower by about 0.03 eV. In r²SCAN, a dopant whose valence differs from the replaced atom's began with a moment, and unless one is given lost it, or was lower without it. A hybrid's own relaxation, which wasn't run, might trap a carrier that this leaves free.", "site": "In site, beside 6 O", "point_group": "m", "dopant's_move_ang": 0.11, "bonds_ang": ["O 2.201", "O 2.201", "O 2.201", "O 2.223", "O 2.228", "O 2.228"], "the_replaced_atom's_bonds_ang": ["O 2.185", "O 2.185", "O 2.185", "O 2.191", "O 2.191", "O 2.191"], "atoms_near_the_dopant_ang": ["Lu 0.000 0.000 0.000", "O 1.708 -0.989 -0.974", "O -1.708 -0.989 -0.974", "O 0.000 1.975 -0.972", "O 0.000 -1.904 1.148", "O 1.651 0.950 1.154", "O -1.652 0.950 1.154", "O 0.000 0.000 -2.798", "In 3.319 -0.001 0.112", "In -3.319 -0.001 0.112", "In -1.661 2.875 0.123", "In 1.661 2.875 0.123", "In 1.661 -2.876 0.123", "In -1.661 -2.876 0.123", "Ga 0.000 1.926 -2.913", "Ga 1.669 -0.962 -2.917", "Ga -1.669 -0.962 -2.917", "Zn 0.000 -1.910 3.112", "Zn 1.656 0.956 3.122", "Zn -1.656 0.956 3.122", "O 0.000 -0.004 3.693", "O 0.000 -3.816 -0.964", "O 3.304 1.911 -0.965", "O -3.304 1.911 -0.965", "O 3.316 -1.910 1.176", "O -3.316 -1.910 1.176", "O 0.000 3.829 1.170"], "notes": ["This cell's shape keeps only a mirror of the crystal's symmetry."]}, "lattice_strain": {"method": "r²SCAN in VASP 6.6.1 (our patched build): the doped cell's stress, less the undoped cell's and corrected for the plane waves' cutoff and the forces left on its atoms, over the host's stiffness. This is the strain that would free the cell, to first order, averaged over the dopant's orientations. It includes the free carriers' own effect. The bands below are at the undoped lattice, and the gap's further change is the undoped host's under this strain, in r²SCAN.", "known_error": "Against measured lattices, for 17 dopants in Si, Ge, diamond, GaAs, GaSb and two oxides, the median error in the strain over the dopants' density was 0.25 Å³, or 9%, with every sign right, which passed our check. In those oxides, Nb's in SrTiO₃ was 1% too large, and Sn's in In₂O₃ 37% too small. It has no layered host.", "mean_linear_strain_percent": 0.06, "by_axis_percent": {"across c": 0.177, "along c": -0.174}, "linear_strain_over_the_dopants'_density_ang3": 0.44, "gap's_further_change_eV": -0.001}, "bands": {"method": "Each method is a self-consistent run in VASP 6.6.1 (our patched build) on the structure above, with a Gaussian smearing of 0.08 eV and no spin–orbit coupling. Our own script unfolds its orbitals by projecting them on the host's Bloch states. A doped cell's band edge is where most of the weight of the host's edge state has gone, so the dopant's own states may lie in the gap beyond it. Where the dopant splits degenerate states, an edge or valley is the mean of those that fold onto one k-point of the cell. Changes are from the same cell with no dopant, and an edge's own shift is against the mean potential at the cores of the host's atoms beyond the dopant's neighbours. A share on an atom is that of the weight within all the atoms' spheres. Carriers count as free where over half of their orbital (or 35%, if that gives a whole number of them) lies on the host's few states nearest the edge, or nearly all on its nearest dozen, and the edge itself holds some. Two filled orbitals that share one such state evenly count as one. The plane waves reach 430 eV, with the PAW files Ga_d_GW, In_d_GW, Lu_3, O_GW and Zn_GW. The array folds host states near the conduction edge onto each other, and the dopant's self-consistent potential mixes them. The scattering potential is the root-mean-square matrix element between those that first become nearly level, about 1.51 eV from the edge and 0.73 Å⁻¹ apart, times the cell's volume. Where a second band is nearly level at the same wavevector, the mean includes the element with it too, which may be zero by symmetry. In the Born approximation the rate of scattering between them goes as its square. It isn't a mobility, and says nothing of scattering between other states. It's left out where the dopant mixes them strongly with further levels.", "known_error": "For 11 isovalent dopants in tetrahedral hosts and In₂O₃, HSE06's change of gap, with the lattice free, always had the measured sign, and a median error of 0.02 eV, or 18% (15 to 34% in the meta-GGAs). It missed our check on the differences between one host's dopants. In our tests on F in ZnO and Al in Si, a cutoff of 620 eV with finer grids moved the meta-GGAs' change of gap, Fermi level and mass by at most 1%. For Al in 54 atoms of Si, a finer k-mesh moved HSE06's by 3%, 1% and under 1%. The array's shape matters. For 147 dopants in two shapes of cell, scaled to one concentration, r²SCAN's change of gap differed by a median of 0.012 eV (28% of it), and for one in ten by over 0.04 eV, or more than its own size. ", "HSE06, a screened hybrid": {"k_mesh": "2×2×2, shifted off Γ", "spin": "It was run without spin.", "outcome": "It gives no free carriers.", "undoped_gap_eV": 2.995, "gap_change_eV": 0.129, "conduction_edge": {"shift_eV": 0.122, "weight_kept_percent": 98, "on_the_dopant_percent": 1.3}, "valence_edge": {"shift_eV": -0.007, "weight_kept_percent": 99, "on_the_dopant_percent": 0.1}, "gap_between_the_cell's_filled_and_empty_bands_at_the_k_points_run_eV": 3.122, "conduction_band_at_the_level_that_one_electron_for_each_dopant_would_reach": {"slope_over_the_undoped_band's": 0.99, "with_only_the_seven_nearest_put_down_to_the_array": 0.99, "with_the_array's_own_slowing": 0.98, "weight_kept_percent": 98, "on_the_dopant_percent": 0.9, "mostly_in_its_shell": "s", "on_the_replaced_atom_when_undoped_percent": 2.9}, "scattering_potential_for_electrons_eV_ang3": 31.0}, "r²SCAN, a meta-GGA": {"k_mesh": "5×5×5, through Γ", "spin": "It was run without spin.", "outcome": "It gives no free carriers.", "undoped_gap_eV": 1.749, "gap_change_eV": 0.128, "conduction_edge": {"shift_eV": 0.121, "weight_kept_percent": 98, "on_the_dopant_percent": 1.3}, "valence_edge": {"shift_eV": -0.007, "weight_kept_percent": 99, "on_the_dopant_percent": 0.1}, "gap_between_the_cell's_filled_and_empty_bands_at_the_k_points_run_eV": 1.877, "conduction_band_at_the_level_that_one_electron_for_each_dopant_would_reach": {"slope_over_the_undoped_band's": 0.99, "with_only_the_seven_nearest_put_down_to_the_array": 0.99, "with_the_array's_own_slowing": 0.98, "weight_kept_percent": 97, "on_the_dopant_percent": 0.8, "mostly_in_its_shell": "s", "on_the_replaced_atom_when_undoped_percent": 3.0}, "scattering_potential_for_electrons_eV_ang3": 28.0}, "TASK, a meta-GGA made for band gaps": {"k_mesh": "5×5×5, through Γ", "spin": "It was run without spin.", "outcome": "It gives no free carriers.", "undoped_gap_eV": 2.672, "gap_change_eV": 0.131, "conduction_edge": {"shift_eV": 0.124, "weight_kept_percent": 98, "on_the_dopant_percent": 1.1}, "valence_edge": {"shift_eV": -0.007, "weight_kept_percent": 99, "on_the_dopant_percent": 0.1}, "gap_between_the_cell's_filled_and_empty_bands_at_the_k_points_run_eV": 2.802, "conduction_band_at_the_level_that_one_electron_for_each_dopant_would_reach": {"slope_over_the_undoped_band's": 1.0, "with_only_the_seven_nearest_put_down_to_the_array": 0.99, "with_the_array's_own_slowing": 0.98, "weight_kept_percent": 97, "on_the_dopant_percent": 0.7, "mostly_in_its_shell": "s", "on_the_replaced_atom_when_undoped_percent": 2.8}, "scattering_potential_for_electrons_eV_ang3": 38.0}, "LAK, a meta-GGA made for gaps and bonding": {"k_mesh": "5×5×5, through Γ", "spin": "It was run without spin.", "outcome": "It gives no free carriers.", "undoped_gap_eV": 1.981, "gap_change_eV": 0.125, "conduction_edge": {"shift_eV": 0.118, "weight_kept_percent": 98, "on_the_dopant_percent": 1.3}, "valence_edge": {"shift_eV": -0.007, "weight_kept_percent": 99, "on_the_dopant_percent": 0.1}, "gap_between_the_cell's_filled_and_empty_bands_at_the_k_points_run_eV": 2.106, "conduction_band_at_the_level_that_one_electron_for_each_dopant_would_reach": {"slope_over_the_undoped_band's": 0.99, "with_only_the_seven_nearest_put_down_to_the_array": 0.99, "with_the_array's_own_slowing": 0.98, "weight_kept_percent": 97, "on_the_dopant_percent": 0.9, "mostly_in_its_shell": "s", "on_the_replaced_atom_when_undoped_percent": 2.9}, "scattering_potential_for_electrons_eV_ang3": 29.0}, "agreement": "The methods agree on the number of free carriers. At the undoped lattice the gap widens in HSE06, r²SCAN, TASK and LAK."}, "run_times": ["PBEsol relaxation of a doped cell in VASP, 6 runs (63 atoms): 435 to 913 s each on 8 vCPUs (AMD EPYC, Intel Xeon).", "r²SCAN relaxation of a doped cell in VASP, 3 runs (63 atoms): 2,242 to 4,941 s each on 32 vCPUs (AMD EPYC).", "r²SCAN stress of the doped cell in VASP (63 atoms): 3,358 s on 32 vCPUs (AMD EPYC).", "r²SCAN stress of the undoped cell in VASP (63 atoms): 3,792 s on 32 vCPUs (AMD EPYC).", "r²SCAN bands of the doped cell in VASP (63 atoms): 1,900 s on 32 vCPUs (Intel Xeon).", "r²SCAN bands of the undoped cell in VASP (63 atoms): 2,263 s on 32 vCPUs (AMD EPYC).", "TASK bands of the doped cell in VASP (63 atoms): 2,646 s on 32 vCPUs (AMD EPYC).", "TASK bands of the undoped cell in VASP (63 atoms): 4,301 s on 32 vCPUs (AMD EPYC).", "LAK bands of the doped cell in VASP (63 atoms): 2,089 s on 32 vCPUs (Intel Xeon).", "LAK bands of the undoped cell in VASP (63 atoms): 1,437 s on 32 vCPUs (Intel Xeon).", "HSE06 bands of the doped cell in VASP (63 atoms): 5,892 s on 32 vCPUs (Intel Xeon).", "HSE06 bands of the undoped cell in VASP (63 atoms): 5,249 s on 32 vCPUs (AMD EPYC)."]}